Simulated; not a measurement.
{"formula": "Cr2MnRh6", "space_group": "C2/m", "property": "relaxed structure and formation energy", "method": {"name": "r²SCAN", "program": "dft", "known_error": "On magnetic metals in our tests, it missed measured formation enthalpies by 0.08 eV per atom and volumes by 2% on average. Its competing phases and elements may have used any of our builds. Put on one zero, their energies agreed within 0.13 meV per atom in nine of ten, but about one magnetic run in fifty ended in another state."}, "notes": ["A learned potential took the relaxation's first steps, and DFT finished it. No distortion of lower symmetry was looked for, except any that an order of spins or orbitals brings, so the crystal may be unstable against one.", "The hull is built from a list of measured and predicted phases of these elements, in the same method. Most of those were relaxed by a learned potential and then loosely by DFT, which in a few left the potential's cell as it was.", "In our tests the cohesive energies of 22 transition metals missed by 0.4 eV per atom on average, and a compound carries its elements' errors in proportion.", "The states at the Fermi level are averaged over about 0.1 eV.", "A label such as Rh1 counts that element's sites, in the structure's order.", "The formation energy is relative to antiferromagnetic bcc Cr, antiferromagnetic δ-Mn (lower in r²SCAN than its usual form) and fcc Rh.", "Our list of phases has no other structure of this formula, so none was compared.", "r²SCAN puts the magnetic metals Cr, Fe and Co too low in energy beside many of their compounds, so one that has been made can seem unstable, most of all where that element is among its competing phases. In our tests, the formation energies of CoSb, Co₂P, Zr₂Co, HfCo₂, FeGe, FeSi and Cr₃Si lay about 0.1 to 0.2 eV per atom above measured ones, but those of Pt's alloys with Cr or Fe (CrPt₃, FePt, FePt₃ and Fe₃Pt) lay about as far below.", "r²SCAN can give a metal moments that are too large, or that the real one lacks, and can choose the wrong order."], "values": {"formation_energy_eV_per_atom": -0.182, "energy_above_hull_meV_per_atom": 31, "cohesive_energy_eV_per_atom": 4.94, "band_gap_eV": 0.0, "states_at_fermi_level_per_eV_per_atom": 0.83, "unenhanced_sommerfeld_coefficient_mJ_per_K2_per_mol_of_atoms": 1.96, "density_g_per_cm3": 10.52, "volume_Å3_per_atom": 13.62, "magnetic_order": "antiferromagnetic", "kind_of_order_is_decided_in_this_method": true, "net_moment_μB_per_formula_unit": 0.0, "dimensions_of_bonding": 3, "is_polar": false, "nearest_neighbours_Å": {"Cr–Rh": 2.63, "Mn–Rh": 2.64, "Rh–Rh": 2.64}, "neighbours": {"Cr": "10 Rh at 2.63 to 2.71 Å and 2 Mn at 2.73 Å [cuboctahedron]", "Mn": "8 Rh (4 at 2.64, 2 at 2.65 and 2 at 2.70 Å) and 4 Cr at 2.73 Å [cuboctahedron]", "Rh1": "3 Cr (1 at 2.63 and 2 at 2.68 Å), 1 Mn at 2.65 Å and 8 Rh at 2.67 to 2.71 Å [cuboctahedron]", "Rh2": "9 Rh at 2.64 to 2.71 Å and 3 Cr (1 at 2.66 and 2 at 2.70 Å) [cuboctahedron]", "Rh3": "4 Cr (1 at 2.64, 2 at 2.65 and 1 at 2.71 Å), 3 Mn (2 at 2.64 and 1 at 2.70 Å) and 5 Rh (2 at 2.70 and 3 at 2.71 Å) [cuboctahedron]"}, "shortest_distances_of_other_pairs_Å": {"Cr–Cr": 3.82, "Mn–Mn": 3.82}, "lowest_mixture_of_other_formulas": [{"formula": "CrRh3", "space_group": "Pm-3m", "share_of_atoms": 0.667, "formation_energy_eV_per_atom": -0.155, "structure_is_from": "the Materials Project"}, {"formula": "MnRh", "space_group": "Pm-3m", "share_of_atoms": 0.222, "formation_energy_eV_per_atom": -0.42, "structure_is_from": "the Materials Project"}, {"formula": "CrRh", "space_group": "P4/mmm", "share_of_atoms": 0.111, "formation_energy_eV_per_atom": -0.15, "structure_is_by_analogy": true}], "energy_above_that_mixture_meV_per_atom": 31}, "structure": {"cell": {"a": 8.373, "b": 3.82, "c": 8.01, "beta": 106.92}, "sites": [["Cr", "4i", 0.3256, 0, 0.7767], ["Mn", "2a", 0, 0, 0], ["Rh", "4i", 0.0026, 0, 0.3314], ["Rh", "4i", 0.3354, 0, 0.4476], ["Rh", "4i", 0.3367, 0, 0.1098]], "relaxed_in": "r²SCAN", "before_relaxation": {"source": "a calculated one from the Alexandria database", "space_group": "C2/m", "cell": {"a": 8.403, "b": 3.832, "c": 7.992, "beta": 107.03}, "sites": [["Cr", "4i", 0.3295, 0, 0.7775], ["Mn", "2a", 0, 0, 0], ["Rh", "4i", 0.0028, 0, 0.3249], ["Rh", "4i", 0.3331, 0, 0.4456], ["Rh", "4i", 0.3377, 0, 0.1065]]}}, "run_times": {"relaxation_and_ground_state": ["The learned potential PET-OMat, first guess at the structure, which DFT may not use (9 atoms): 9 s on 4 vCPUs (Intel Xeon).", "r²SCAN single point (9 atoms, 72 k-points, spin-polarised): 52 s on 4 vCPUs (Intel Xeon).", "r²SCAN single point (9 atoms, 288 k-points, spin-polarised, light settings): 18 s on 16 vCPUs (AMD EPYC).", "r²SCAN relaxation, 4 runs (spin-polarised): from 13 s (9 atoms, 320 k-points, 6 steps) to 55 s (18 atoms, 392 k-points, 4 steps) on 16 vCPUs, summing to 1.8 min.", "r²SCAN single point, 19 runs (spin-polarised): from 4 s (9 atoms, 300 k-points, light settings) to 29 s (18 atoms, 392 k-points) on 16 vCPUs, summing to 3.8 min.", "r²SCAN single point with band energies (18 atoms, 392 k-points, bands at 286 k-points, spin-polarised): 2.9 min on 16 vCPUs (Intel Xeon).", "Together these used 2.4 vCPU-hours."]}}